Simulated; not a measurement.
{"formula": "Ca4Te3", "space_group": "R-3m", "property": "plasma frequency and Fermi velocity", "method": {"name": "r²SCAN+rVV10", "program": "The DFT code and BoltzTraP2 26.3.1", "known_error": "In our tests on 28 metals, its plasma frequencies missed the measured ones by 13% in the median and were mostly too high, most of all in the magnets Fe and FeSn, at 1.7 and 2.6 times the measured."}, "notes": ["BoltzTraP2 interpolated the bands from 625 irreducible k-points. The sums over the Fermi surface are at 300 K, without spin–orbit coupling. The plasma frequency is Drude's, unscreened. All electrons are taken to have one mean free path λ, which isn't calculated. Correlations that make electrons heavier are left out."], "caution": "Some of these results are doubtful; see the notes after them.", "structure": {"cell": {"a": 4.407, "c": 43.092}, "sites": [["Ca", "6c", 0, 0, 0.1297], ["Ca", "6c", 0, 0, 0.3763], ["Te", "3a", 0, 0, 0], ["Te", "6c", 0, 0, 0.2469]], "relaxed_in": "r²SCAN+rVV10", "starting_structure": "a calculated one from the Alexandria database"}, "values": {"plasma_frequency_eV": 1.12, "rms_fermi_velocity_1e5_m_per_s": 3.46, "resistivity_times_mean_free_path_1e-16_ohm_m2": 140, "lowest_plasma_frequency_eV": 0.66, "highest_plasma_frequency_eV": 1.3, "resistivity_times_mean_free_path_along_best_axis_1e-16_ohm_m2": 105, "resistivity_times_mean_free_path_along_worst_axis_1e-16_ohm_m2": 411}, "ground_state": {"method": "r²SCAN+rVV10", "program": "dft", "energy_above_hull_meV_per_atom": 70, "magnetic_order": "none"}, "notes_on_the_results": {"notes": ["The plasma frequency is 1.30 eV in the ab plane and 0.66 along c, with a root mean square of 1.12. On their own k-mesh, these sums have 0.14 states per eV and atom at the Fermi level.", "The resistivity times λ is 105 × 10⁻¹⁶ Ω m² in the ab plane and 411 along c, with a harmonic mean of 140.", "In this method it has few carriers, whose number rests on a slight overlap of the bands, so these figures are only rough."]}, "run_times": {"this_property": ["r²SCAN+rVV10 single point with band energies (7 atoms, 196 k-points, bands at 48 k-points): 17 s on 4 vCPUs (Intel Xeon).", "r²SCAN+rVV10 single point with band energies, 6 runs (7 atoms, 196 k-points): from 7 s (bands at 111 k-points) to 18 s (bands at 625 k-points) on 16 vCPUs (AMD EPYC), summing to 88 s.", "BoltzTraP2, band interpolation and Boltzmann transport, 4 runs (7 atoms, 3 bands): from 2 s (48 irreducible k-points) to 4 s (625 irreducible k-points) on 4 vCPUs (AMD EPYC), summing to 10 s.", "Together these used 25 vCPU-minutes."]}}